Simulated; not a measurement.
{"series": "Crystals in I4/mcm with 2 Ni and 4 X in the primitive cell: Hall coefficients", "what_changes": "the element X, and at times its site or the structure's type", "about": "These values are gathered from the members' own records, and the series may have further members that aren't given here. A pair of members is compared in the methods that have both. The methods disagree on it if two put it in opposite orders, each by more than any stated margin, and it's otherwise too close to tell if one is within that margin. Signs are counted likewise. A percentage is null where the mean size is within the margin. Agreement between methods doesn't show that they're right.", "quantities": [{"quantity": "the mean weak-field Hall coefficient at 295 K, for equal mean free paths, in 1e-10 m³/C", "methods_and_checks": ["Plane-wave PAW DFT, on perfect crystals at zero pressure, some of which may really be disordered, or stable only at another pressure or temperature. The main method is r²SCAN. Every method takes the main one's 0 K lattice. The transport is semiclassical, and the scattering isn't calculated: all states are assumed to have equal paths. The mean is a third of the Hall tensor's trace, and is negative for electrons. Our Hall coefficients missed their lab check, which was fixed beforehand for equal paths. In 15 nonmagnetic compounds at room temperature, two of them silicides and none an aluminide, the main method's differed from the measured ones by a median 59%, with one sign wrong, and 5 of 14 elements' signs were wrong too. For equal times the compounds' differed by 57%, with no sign wrong. With the phonons' own scattering they differed by 39%, with no sign wrong, in the 14 that gave a value. Most of the measurements are of films or were read off figures, and three doubtful ones were left out. Other studies of three of our worst misses, which we looked for only afterwards, differ from those used by up to tenfold and lie nearer to ours, so these figures may overstate our errors up to twofold."], "members": [{"member": "Zr2Ni (I4/mcm)", "note": "In HSE06 the program warned of a possible lower state, with a gap or unpaired spins, though true metals can get that warning too. None was searched for. The mean Hall coefficient's sign depends on the scattering: r²SCAN's for equal paths is the opposite of that for equal times, and so may be wrong. In r²SCAN its bands' parts of the mean Hall coefficient for equal paths nearly cancel, so unequal scattering could change even its sign.", "r²SCAN": 0.303, "PBEsol": -0.387, "LAK": 1.86, "HSE06": 1.21, "r²SCAN with spin–orbit coupling": 0.322}, {"member": "Hf2Ni (I4/mcm)", "note": "In HSE06 the program warned of a possible lower state, with a gap or unpaired spins, though true metals can get that warning too. None was searched for. For a field along at least one axis, the Hall coefficient's sign depends on the scattering. In r²SCAN its bands' parts of the mean Hall coefficient for equal paths nearly cancel, so unequal scattering could change even its sign.", "r²SCAN": 5.71, "PBEsol": 4.17, "LAK": 7.38, "HSE06": 5.93, "r²SCAN with spin–orbit coupling": 2.9}], "agreement": {"margin": 0.05, "all methods": {"on_each_member's_sign": {"agree": 1, "disagree": 1}, "on_each_pair's_order": {"agree": 1, "disagree": 0}}, "PBEsol against r²SCAN": {"on_each_member's_sign": {"agree": 1, "disagree": 1}, "on_each_pair's_order": {"agree": 1, "disagree": 0}, "mean_difference": -1.11, "mean_absolute_difference_as_percent_of_the_mean_size": 37.1, "mean_absolute_difference_in_changes_between_members_as_percent_of_their_mean_size": 15.7}, "LAK against r²SCAN": {"on_each_member's_sign": {"agree": 2, "disagree": 0}, "on_each_pair's_order": {"agree": 1, "disagree": 0}, "mean_difference": 1.61, "mean_absolute_difference_as_percent_of_the_mean_size": 53.7, "mean_absolute_difference_in_changes_between_members_as_percent_of_their_mean_size": 2.1}, "HSE06 against r²SCAN": {"on_each_member's_sign": {"agree": 2, "disagree": 0}, "on_each_pair's_order": {"agree": 1, "disagree": 0}, "mean_difference": 0.563, "mean_absolute_difference_as_percent_of_the_mean_size": 18.7, "mean_absolute_difference_in_changes_between_members_as_percent_of_their_mean_size": 12.7}, "r²SCAN with spin–orbit coupling against r²SCAN": {"on_each_member's_sign": {"agree": 2, "disagree": 0}, "on_each_pair's_order": {"agree": 1, "disagree": 0}, "mean_difference": -1.4, "mean_absolute_difference_as_percent_of_the_mean_size": 47.0, "mean_absolute_difference_in_changes_between_members_as_percent_of_their_mean_size": 52.3}}}, {"quantity": "the mean weak-field Hall coefficient at 295 K, for equal relaxation times, in 1e-10 m³/C", "methods_and_checks": ["Plane-wave PAW DFT, on perfect crystals at zero pressure, some of which may really be disordered, or stable only at another pressure or temperature. The main method is r²SCAN. Every method takes the main one's 0 K lattice. The transport is semiclassical, and the scattering isn't calculated: all states are assumed to have equal times. The mean is a third of the Hall tensor's trace, and is negative for electrons. Our Hall coefficients missed their lab check, which was fixed beforehand for equal paths. In 15 nonmagnetic compounds at room temperature, two of them silicides and none an aluminide, the main method's differed from the measured ones by a median 59%, with one sign wrong, and 5 of 14 elements' signs were wrong too. For equal times the compounds' differed by 57%, with no sign wrong. With the phonons' own scattering they differed by 39%, with no sign wrong, in the 14 that gave a value. Most of the measurements are of films or were read off figures, and three doubtful ones were left out. Other studies of three of our worst misses, which we looked for only afterwards, differ from those used by up to tenfold and lie nearer to ours, so these figures may overstate our errors up to twofold."], "members": [{"member": "Zr2Ni (I4/mcm)", "note": "In HSE06 the program warned of a possible lower state, with a gap or unpaired spins, though true metals can get that warning too. None was searched for. The mean Hall coefficient's sign depends on the scattering: r²SCAN's for equal paths is the opposite of that for equal times, and so may be wrong. In r²SCAN its bands' parts of the mean Hall coefficient for equal paths nearly cancel, so unequal scattering could change even its sign.", "r²SCAN": -0.408, "PBEsol": -0.354, "LAK": 0.6, "HSE06": -0.538, "r²SCAN with spin–orbit coupling": -0.271}, {"member": "Hf2Ni (I4/mcm)", "note": "In HSE06 the program warned of a possible lower state, with a gap or unpaired spins, though true metals can get that warning too. None was searched for. For a field along at least one axis, the Hall coefficient's sign depends on the scattering. In r²SCAN its bands' parts of the mean Hall coefficient for equal paths nearly cancel, so unequal scattering could change even its sign.", "r²SCAN": 0.459, "PBEsol": -1.52, "LAK": 5.18, "HSE06": 3.4, "r²SCAN with spin–orbit coupling": -2.86}], "agreement": {"margin": 0.05, "all methods": {"on_each_member's_sign": {"agree": 0, "disagree": 2}, "on_each_pair's_order": {"agree": 0, "disagree": 1}}, "PBEsol against r²SCAN": {"on_each_member's_sign": {"agree": 1, "disagree": 1}, "on_each_pair's_order": {"agree": 0, "disagree": 1}, "mean_difference": -0.963, "mean_absolute_difference_as_percent_of_the_mean_size": 234.5, "mean_absolute_difference_in_changes_between_members_as_percent_of_their_mean_size": 234.5}, "LAK against r²SCAN": {"on_each_member's_sign": {"agree": 1, "disagree": 1}, "on_each_pair's_order": {"agree": 1, "disagree": 0}, "mean_difference": 2.86, "mean_absolute_difference_as_percent_of_the_mean_size": 660.8, "mean_absolute_difference_in_changes_between_members_as_percent_of_their_mean_size": 428.3}, "HSE06 against r²SCAN": {"on_each_member's_sign": {"agree": 2, "disagree": 0}, "on_each_pair's_order": {"agree": 1, "disagree": 0}, "mean_difference": 1.41, "mean_absolute_difference_as_percent_of_the_mean_size": 354.2, "mean_absolute_difference_in_changes_between_members_as_percent_of_their_mean_size": 354.2}, "r²SCAN with spin–orbit coupling against r²SCAN": {"on_each_member's_sign": {"agree": 1, "disagree": 1}, "on_each_pair's_order": {"agree": 0, "disagree": 1}, "mean_difference": -1.59, "mean_absolute_difference_as_percent_of_the_mean_size": 398.6, "mean_absolute_difference_in_changes_between_members_as_percent_of_their_mean_size": 398.6}}}, {"quantity": "the mean weak-field Hall coefficient at 295 K, for the phonons' own scattering, in 1e-10 m³/C", "methods_and_checks": ["Plane-wave PAW DFT, on perfect crystals at zero pressure, some of which may really be disordered, or stable only at another pressure or temperature. The main method is r²SCAN. The linearised Boltzmann equation was solved at 295 K, at each functional's own 0 K lattice and without spin–orbit coupling, with harmonic phonons and their couplings from density-functional perturbation theory. It leaves out thermal expansion, anharmonicity, defects and all other scattering. The mean is a third of the Hall tensor's trace, and is negative for electrons. Our Hall coefficients missed their lab check, which was fixed beforehand for equal paths. In 15 nonmagnetic compounds at room temperature, two of them silicides and none an aluminide, the main method's differed from the measured ones by a median 59%, with one sign wrong, and 5 of 14 elements' signs were wrong too. For equal times the compounds' differed by 57%, with no sign wrong. With the phonons' own scattering they differed by 39%, with no sign wrong, in the 14 that gave a value. Most of the measurements are of films or were read off figures, and three doubtful ones were left out. Other studies of three of our worst misses, which we looked for only afterwards, differ from those used by up to tenfold and lie nearer to ours, so these figures may overstate our errors up to twofold."], "members": [{"member": "Zr2Ni (I4/mcm)", "note": "In HSE06 the program warned of a possible lower state, with a gap or unpaired spins, though true metals can get that warning too. None was searched for.", "r²SCAN": 0.624}, {"member": "Hf2Ni (I4/mcm)", "note": "In HSE06 the program warned of a possible lower state, with a gap or unpaired spins, though true metals can get that warning too. None was searched for.", "r²SCAN": 5.96}]}, {"quantity": "the transverse magnetoresistance at 295 K, in 10 T and for a path of 10 nm, in %", "methods_and_checks": ["Plane-wave PAW DFT, on perfect crystals at zero pressure, some of which may really be disordered, or stable only at another pressure or temperature. The main method is r²SCAN. Every method takes the main one's 0 K lattice. The transport is semiclassical, and the scattering isn't calculated: all states are assumed to have equal paths. It's a mean over three axes at right angles, and has no lab check."], "members": [{"member": "Zr2Ni (I4/mcm)", "note": "In HSE06 the program warned of a possible lower state, with a gap or unpaired spins, though true metals can get that warning too. None was searched for.", "r²SCAN": 3.2, "PBEsol": 3.1, "LAK": 3.1, "HSE06": 2.3, "r²SCAN with spin–orbit coupling": 3.0}, {"member": "Hf2Ni (I4/mcm)", "note": "In HSE06 the program warned of a possible lower state, with a gap or unpaired spins, though true metals can get that warning too. None was searched for.", "r²SCAN": 4.4, "PBEsol": 4.5, "LAK": 4.6, "HSE06": 3.8, "r²SCAN with spin–orbit coupling": 4.0}], "agreement": {"margin": 0.01, "all methods": {"on_each_member's_sign": {"agree": 2, "disagree": 0}, "on_each_pair's_order": {"agree": 1, "disagree": 0}}, "PBEsol against r²SCAN": {"on_each_member's_sign": {"agree": 2, "disagree": 0}, "on_each_pair's_order": {"agree": 1, "disagree": 0}, "mean_difference": 0.0, "mean_absolute_difference_as_percent_of_the_mean_size": 2.6, "mean_absolute_difference_in_changes_between_members_as_percent_of_their_mean_size": 16.7}, "LAK against r²SCAN": {"on_each_member's_sign": {"agree": 2, "disagree": 0}, "on_each_pair's_order": {"agree": 1, "disagree": 0}, "mean_difference": 0.05, "mean_absolute_difference_as_percent_of_the_mean_size": 3.9, "mean_absolute_difference_in_changes_between_members_as_percent_of_their_mean_size": 25.0}, "HSE06 against r²SCAN": {"on_each_member's_sign": {"agree": 2, "disagree": 0}, "on_each_pair's_order": {"agree": 1, "disagree": 0}, "mean_difference": -0.75, "mean_absolute_difference_as_percent_of_the_mean_size": 19.7, "mean_absolute_difference_in_changes_between_members_as_percent_of_their_mean_size": 25.0}, "r²SCAN with spin–orbit coupling against r²SCAN": {"on_each_member's_sign": {"agree": 2, "disagree": 0}, "on_each_pair's_order": {"agree": 1, "disagree": 0}, "mean_difference": -0.3, "mean_absolute_difference_as_percent_of_the_mean_size": 7.9, "mean_absolute_difference_in_changes_between_members_as_percent_of_their_mean_size": 16.7}}}]}